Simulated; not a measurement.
{"step": "N2H4* → 2 NH2*", "covered_by": "(MeCp)*, 2 in the cell, or 1.2 a nm²", "abbreviations": {"MeCp": "methylcyclopentadienyl, C6H7"}, "face": "Ir(111)", "about": "Part of a network of reactions for the thermal atomic layer deposition of Ir on itself. The slab was cut from the crystal at rev-vdW-DF2's lattice (a = 3.859 Å), and is 11.1 Å thick, with its lowest 67% of atoms held. In rev-vdW-DF2's tests of this slab with Cl, CO and an adatom, a finer k-mesh than the energies' moved an energy of adsorption by up to 0.02 eV (1.0%), a wider cell (where the site was the same) by 0.05 eV (2.3%), and more held layers by 0.06 eV (2.9%), where the percentages are of those energies' mean size.", "method": "Plane-wave PAW DFT in our DFT code. rev-vdW-DF2 made the structures and vibrations, from starts that learned potentials proposed, and r²SCAN+rVV10, optB88-vdW and RPBE are single points on those structures. optB88-vdW is close kin to rev-vdW-DF2, so their agreement shows little. RPBE has no dispersion, so it binds large fragments too weakly, to the slab and to each other. A star marks what is adsorbed. Energies are electronic, with no zero-point energy unless they say so. PET-MAD ran with D3 dispersion. The slab is Ir150, with its lowest 100 atoms held, in a cell of 1.61 nm² by 27.5 Å, with a dipole correction. Its k-mesh is 2×2 shifted for structures and 3×3 shifted for energies, which are extrapolated from a Gaussian smearing of 0.2 eV. Each energy had a search for lower electronic states. rev-vdW-DF2's also tested for a magnet, and the other methods have spin only where it found one. In a bond or a structure the slab's atoms are marked (s) and the layer's (l), and z is from the slab's highest atom under the layer alone. Atoms count as bonded within 1.22 times the sum of their covalent radii plus 0.1 Å, and hollows of different stacking aren't told apart. Wavenumbers are with the slab held still, so by the reduced mass the stretch of a bond to one of its atoms is too low, by up to about half where that atom is much the lighter. The layer is held still too, so the stretch of a heavy atom's bond to one of its light atoms can be several times too low. The layer's copies are spectators, and whatever the equation names is added to them. Every structure has that same count, which stay whole on the slab but are arranged anew, and its energy is taken against the layer alone, as its own search arranged it, which needn't be the lowest way. What is added can squeeze the spectators into the rest of a small cell, which can cost more than on a wide face at this coverage. Only a metal atom that is added, bare or in a complex, may bond to spectators, and not if one of its ligands is their like. Any other bond to one counts as another species, and so as another step. Whether such a layer would form, or last at a process's temperature, isn't tested here. Each reactant and product is at its lowest found, in a cell of its own with the whole layer.", "the_layer_alone_in_rev-vdW-DF2": {"copies_by_their_bonds": {"C to 1 Ir (×5)": 2}}, "search": "The learned potential PET-MAD began 18 scans and 40 guesses with the bonds half made, tried tops in 64 further arrangements of the spectators, and refined the lowest. DFT tried 3 of its lowest paths, and a lower one may exist. Moves between sites, of the spectators too, are taken to be faster than the step.", "known_errors": ["Against 15 barriers of small molecules on Ru, Rh, Ir and NiAl, derived from measurements (three are those of functionals that match molecular beams, one of them RPBE), the mean absolute error was 0.41 eV (46% of the mean size) in rev-vdW-DF2, 0.50 (55%) in r²SCAN+rVV10, 0.35 (39%) in optB88-vdW and 0.16 (18%) in RPBE. On average rev-vdW-DF2 put the 7 from the gas 0.56 eV (77%) too low, the 5 splittings on the surface 0.29 eV (31%) too low and the 3 recombinations 0.28 eV (22%) too high. In rev-vdW-DF2, 29 differences between them of over 0.2 eV (0.87 on average) were 58% off, and 86% had the right sign. So rev-vdW-DF2 missed our pass mark (0.2 eV and 25%, with differences under 50% off and 85% right in sign). RPBE met it. Trends between faces are barely tested. No measured case had a halogen, a precursor or a large ligand, or was on Mo or a silicide.", "That check is of clean faces. Among spectators only two values were checked, water's binding among O on Ru and CO's barrier to burning among O on Rh (with 0.44 of a layer, against the measured 0.5), and the mean absolute error was 0.18 eV (20% of the mean size) in rev-vdW-DF2, 0.33 (37%) in r²SCAN+rVV10, 0.18 (21%) in optB88-vdW and 0.27 (30%) in RPBE. These are too few for a pass.", "A lower arrangement may exist. A fragment that is no step's reactant has seldom had such a start.", "Of 161 random states and tops on covered faces, a search twice as long from another seed found one lower by over 0.1 eV for 29 (18%), by 1.12 eV at most, and only a higher one for 25. It found one for 1 of the 2 that had none.", "In 14 random cases with no spin in the narrower cells, VASP's r²SCAN+rVV10 gave the saddles' heights over their two ends within 0.008 eV of this program's on average (1.0% of their mean size), and 0.04 eV at worst."], "outcome": "The top is a saddle that was converged on DFT's forces, with a negative curvature along its mode. DFT relaxations from its two sides gave the structures before and after it. Those could stop at 0.05 eV/Å, so either may be a shelf and no true minimum.", "top_above_the_reactants_eV": {"covered": {"rev-vdW-DF2": 0.29, "r²SCAN+rVV10": 0.34, "optB88-vdW": 0.3, "RPBE": 0.45, "range": "0.16 eV, 46% of their mean size (0.05 eV without RPBE)"}, "clean": {"rev-vdW-DF2": 0.23, "r²SCAN+rVV10": 0.32, "optB88-vdW": 0.18, "RPBE": 0.2}}, "top_above_the_free_molecule_eV": {"covered": {"rev-vdW-DF2": -1.13, "r²SCAN+rVV10": -1.29, "optB88-vdW": -1.11, "RPBE": -0.2, "range": "1.09 eV, 117% of their mean size (0.18 eV without RPBE)", "signs": "agree"}, "clean": {"rev-vdW-DF2": -1.5, "r²SCAN+rVV10": -1.67, "optB88-vdW": -1.46, "RPBE": -0.54}}, "top_above_the_products_eV": {"covered": {"rev-vdW-DF2": 1.39, "r²SCAN+rVV10": 1.55, "optB88-vdW": 1.39, "RPBE": 1.31, "range": "0.24 eV, 17% of their mean size (0.16 eV without RPBE)"}, "clean": {"rev-vdW-DF2": 1.4, "r²SCAN+rVV10": 1.59, "optB88-vdW": 1.36, "RPBE": 1.32}}, "reaction_energy_eV": {"covered": {"rev-vdW-DF2": -1.1, "r²SCAN+rVV10": -1.21, "optB88-vdW": -1.09, "RPBE": -0.86, "range": "0.35 eV, 33% of their mean size (0.12 eV without RPBE)", "signs": "agree"}, "clean": {"rev-vdW-DF2": -1.17, "r²SCAN+rVV10": -1.27, "optB88-vdW": -1.18, "RPBE": -1.12}}, "rise_of_the_top_from_the_clean_face_eV": {"rev-vdW-DF2": 0.36, "r²SCAN+rVV10": 0.38, "optB88-vdW": 0.35, "RPBE": 0.34, "range": "0.04 eV, 11% of their mean size (0.03 eV without RPBE)", "signs": "agree"}, "rates": {"about": "By transition-state theory, at kT/h over the highest in free energy of the top and the two sides, with no tunnelling, diffusion or count of equivalent paths. Where two fragments meet, a constant is per site, and is to be multiplied by both coverages. The adsorbate's atoms vibrate harmonically on a rigid slab, with imaginary modes and those under 50 cm⁻¹ raised to that, which understates the entropy of what is loosely bound. They leave out the layer's own vibrations and the entropy of its arrangements.", "°C": [200, 300, 400], "forward": {"rev-vdW-DF2_zero_point_change_to_the_top_eV": -0.09, "rev-vdW-DF2_prefactor_over_the_top_at_300_°C_per_s": "7.8e+11", "log10_rate_constant_per_s": {"rev-vdW-DF2": [9.7, 10.1, 10.4], "r²SCAN+rVV10": [9.2, 9.7, 10.0], "optB88-vdW": [9.6, 10.0, 10.3], "RPBE": [7.9, 8.7, 9.2], "range": [1.8, 1.4, 1.2], "range_without_RPBE": [0.5, 0.4, 0.4]}}, "backward": {"rev-vdW-DF2_zero_point_change_to_the_top_eV": -0.03, "rev-vdW-DF2_prefactor_over_the_top_at_300_°C_per_s": "1.5e+13", "log10_rate_constant_per_s": {"rev-vdW-DF2": [-1.3, 1.3, 3.1], "r²SCAN+rVV10": [-3.0, -0.2, 1.9], "optB88-vdW": [-1.3, 1.3, 3.1], "RPBE": [-0.5, 1.9, 3.6], "range": [2.5, 2.1, 1.7], "range_without_RPBE": [1.7, 1.5, 1.2]}}, "from_the_gas": {"about": "Of an ideal gas that is trapped at every collision, and then either leaves or takes this step, on 15 sites a nm². It assumes a free way to where the path begins, which may be a ready hole in the layer, so the real chance may be orders of magnitude lower.", "collisions_per_site_and_s_at_10_Pa": [14000.0, 13000.0, 12000.0], "log10_chance_per_collision_if_the_way_in_is_free": {"rev-vdW-DF2": [0.0, 0.0, 0.0], "r²SCAN+rVV10": [0.0, 0.0, 0.0], "optB88-vdW": [0.0, 0.0, 0.0], "RPBE": [-2.5, -2.8, -2.9], "range": [2.5, 2.8, 2.9], "range_without_RPBE": [0.0, 0.0, 0.0]}}}, "in_rev-vdW-DF2": {"apart": {"N2H4*": "N to 1 Ir", "NH2*": "N to 2 Ir"}, "along_the_path": {"before": {"eV_against_the_top_on_the_structures_mesh": -0.22, "parting_N1–N4_Å": 1.49, "bonded": "N to 1 Ir (×2)"}, "top": {"eV_against_the_top_on_the_structures_mesh": 0.0, "parting_N1–N4_Å": 1.87, "bonded": "N to 1 Ir (×2)"}, "after": {"eV_against_the_top_on_the_structures_mesh": -0.47, "parting_N1–N4_Å": 2.82, "bonded": "N to 1 Ir (×2)"}}, "at_the_top": {"bonds_to_the_slab_Å": {"N1–Ir(s)": [2.02], "N4–Ir(s)": [2.02]}, "own_bonds_Å": {"N1–H2": 1.03, "N1–H3": 1.03, "N4–H5": 1.03, "N4–H6": 1.03}, "bader_charge_e": 0.01, "bader_charges_e": {"N1": -0.75, "H2": 0.38, "H3": 0.38, "N4": -0.75, "H5": 0.38, "H6": 0.38}, "work_function_eV": {"the_layer_alone": 4.43, "with_it": 3.77}, "wavenumbers_cm-1": "338i 143 159 245 469 498 586 656 846 871 891 925 1420 1442 3285 3290 3411 3413", "to_the_nearest_spectators_Å": ["H6–H(l) 3.25", "H5–H(l) 3.40"], "structure_Å": "N1 0.00 0.00 1.88; H2 0.62 0.63 2.40; H3 -0.85 -0.21 2.41; N4 0.93 -1.62 1.88; H5 1.78 -1.39 2.40; H6 0.32 -2.25 2.41; Ir(s) -0.22 0.36 -0.09; Ir(s) 1.13 -2.00 -0.09; H(l) 0.25 -5.48 2.79; H(l) 5.14 -1.93 2.40"}}, "notes": ["Some of the clean face's values are from a cell of another width."], "doubts": ["The barrier to getting through the layer from the gas has no estimate here, and may be what limits this step."], "run_times": ["a search for a fragment's layers with the learned potential PET-MAD (241 atoms): 2,875 s on 16 vCPUs (AMD EPYC).", "anneals by molecular dynamics, and relaxations with a learned potential, and not DFT (176 atoms): 143 s on one shared H100.", "relaxations with a learned potential, and not DFT (176 atoms): 1 s on one shared H100.", "rev-vdW-DF2 relaxation of a slab in our DFT code, 4 runs (176 atoms): 231 to 482 s each on 16 vCPUs (AMD EPYC).", "a run of our DFT code that needed more memory, 3 runs (176 to 182 atoms): 239 to 398 s each on 16 vCPUs (AMD EPYC, Intel Xeon).", "rev-vdW-DF2 single point on a slab in our DFT code, with a search for lower electronic states, 3 runs (176 to 182 atoms): 678 to 2,517 s each on 32 vCPUs (AMD EPYC, Intel Xeon).", "a search for a fragment's poses with the learned potential PET-MAD (156 atoms): 227 s on 16 vCPUs (AMD EPYC).", "a search for a step's saddles with the learned potential PET-MAD, 2 runs (156 to 182 atoms): 2,919 to 3,699 s each on 16 vCPUs (AMD EPYC, Intel Xeon).", "a search for a fragment's poses among spectators with the learned potential PET-MAD (182 atoms): 710 s on 16 vCPUs (AMD EPYC).", "rev-vdW-DF2 search for a saddle and its ends in our DFT code, with the learned potential PET-MAD choosing the steps (182 atoms): 3,041 s on 16 vCPUs (AMD EPYC).", "r²SCAN+rVV10 single point on a slab in our DFT code, with a search for lower electronic states, 2 runs (176 to 182 atoms): 630 to 1,642 s each on 16 vCPUs (AMD EPYC, Intel Xeon).", "optB88-vdW single point on a slab in our DFT code, with a search for lower electronic states, 2 runs (176 to 182 atoms): 273 to 334 s each on 16 vCPUs (AMD EPYC, Intel Xeon).", "RPBE single point on a slab in our DFT code, with a search for lower electronic states, 2 runs (176 to 182 atoms): 196 to 234 s each on 16 vCPUs (AMD EPYC).", "rev-vdW-DF2 single point on a slab in our DFT code, with a search for lower electronic states (176 atoms): 246 s on 16 vCPUs (AMD EPYC).", "rev-vdW-DF2 force constants of an adsorbate by finite differences in our DFT code (182 atoms): 2,336 s on 16 vCPUs (AMD EPYC)."]}